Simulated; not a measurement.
{"material": "amorphous SiO₂/largely crystalline HfO₂ with an oxide layer of 75% Ho and 25% Gd", "family": "dipole layers between amorphous silica and largely crystalline hafnia", "design": {"dopant": "Ho", "codopant": "Gd", "share": 25}, "added_cations_1e14_per_cm2": {"Gd": 1.81, "Ho": 5.44}, "method": "Learned potentials made this structure. NEP89 quenched the two films, and PET-MAD relaxed them, and then, with every mass set to 25 u, melted the middle of the stack at 5000 K, held it at 3200 K for 4.5 ps, cooled it to 1400 K in 9 ps and then to 100 K, and relaxed it. r²SCAN in VASP at 420 eV (PAW, Γ point, dipole correction) then relaxed it for up to 12 steps, towards 0.12 eV/Å. Atoms tagged 0 stayed where the potentials put them, and those tagged 2 moved as one body. A threshold shift is the vacuum step of a blank, which is the same stack with a layer of HfO₂, less this stack's. The learned potential is poor for open 4f shells, so it melted Y in place of Gd, and only the DFT relaxation tells the two apart. There Gd is trivalent, with its 4f electrons held in the core, so their levels are left out of the gap. The learned potential is poor for open 4f shells, so it melted Y in place of Ho, and only the DFT relaxation tells the two apart. There Ho is trivalent, with its 4f electrons held in the core, so their levels are left out of the gap. Our DFT code has no PAW file of Eu, Gd or Yb with 4f in the core, so VASP calculated these cells. The undoped ones are our DFT code's.", "check_against_measurements": "This method missed its check: for six elements, differences between mean shifts were 0.32 V off, where 0.25 was allowed and predicting no change gives 0.44. That supports a large change's direction, and not its size. The other quantities are unchecked. Measured with Gd alone, in other stacks: about −0.35 V from a cap of unknown dose, though +0.11 V without the gate's silicon overlayer (Caraveo-Frescas et al., Applied Physics Letters, 2012). No measured shift was compared for Ho.", "limits": "There is no silicon channel, gate metal or fixed charge, and the layer was put at the interface by hand. The potentials have no explicit long-range electrostatics. PET-MAD's energies favour large dipoles more than r²SCAN's do, so it probably exaggerates differences between layers. The slab's free faces can set its gap. The melt's height is fixed by an assumed volume for each oxide, which the added thickness mostly repeats.", "note": "This is one small glass. Its step scatters from glass to glass by 0.6 to 1.2 V, depending on the layer, so only the mean of many is a prediction. A state's shares are of its weight inside VASP's PAW spheres, and another division would give other shares.", "caution": "Some of these results are doubtful; see the notes after them.", "zero_of_the_shifts": "The blank only adds HfO₂ to HfO₂, which should shift nothing, yet its vacuum step lies 0.26 ± 0.05 V from that of the stack with no layer, for an unknown cause. So the zero of these shifts is unsure by about that much, and those from the blank were mostly more negative than the measured ones. This layer's mean shift is negative from the blank and positive from the stack with no layer, so the calculation doesn't show which way it moves a threshold.", "threshold_shift_of_all_cells_V": {"mean": -0.245, "standard_error": 0.076, "cells": 127, "mean_from_the_stack_with_no_layer": 0.015}, "r2SCAN": {"vacuum_step_hafnia_less_silica_eV": -1.482, "slab_gap_eV": 4.473, "highest_filled_state_shares": {"O": 0.93, "Si": 0.0, "Hf": 0.05, "Ho": 0.01, "Gd": 0.0}, "lowest_empty_state_shares": {"O": 0.14, "Si": 0.0, "Hf": 0.85, "Ho": 0.01, "Gd": 0.0}, "threshold_shift_V": -0.089, "largest_force_left_eV_per_angstrom": 0.294, "dopants": {"Gd": {"effective_coordination_number": 4.85, "oxygen_bond_angstrom": 2.3, "share_of_its_oxygens_on_Si": 0.55, "share_of_its_oxygens_on_Hf": 0.64}, "Ho": {"effective_coordination_number": 5.74, "oxygen_bond_angstrom": 2.272, "share_of_its_oxygens_on_Si": 0.31, "share_of_its_oxygens_on_Hf": 0.72}}, "Si_O_Si_bridges": 41, "oxygens_on_one_Si": 14, "O_O_bonds": 0}, "structure_from_the_learned_potentials": {"cell_angstrom": [10.5, 10.5, 29.0], "elements": "O Si Si O O Si Si O O Si O O O O O O Si Si O O O O O Si O O O O O Si O O Si Si Si O O O O O Si O Si O O Si O Si O O O O O O Si Si Si O Si O Si O O O O O Si Si Si O O O O O O O Hf O O Hf Hf O Hf O Hf O O Hf O O O Hf O O Hf O Hf O O Hf O O O O Hf O O O Hf Hf O O O Hf O Hf O Hf O O O Hf O Hf O Hf O O O Hf O O Hf O O Hf O Hf O O O Hf O O Ho O Gd O Ho Ho O O Gd O O Ho O O O Ho O O Ho O", "tags": "01110110100100100000110011110000010110001101001101000110001101001101100012212112121121211212222111121122221221122221211121122112121112212211212211111111111111111111", "positions_angstrom": [[3.617, 1.126, 7.349], [9.344, 1.552, 12.012], [6.659, 1.564, 10.746], [7.375, 0.696, 9.6], [2.63, 7.328, 5.522], [7.4, 5.6, 12.59], [0.722, 4.098, 11.959], [6.095, 4.151, 5.759], [4.543, 1.72, 13.837], [1.507, 3.139, 6.145], [9.418, 0.23, 5.976], [1.763, 8.111, 9.895], [2.141, 4.634, 5.906], [0.182, 6.115, 5.968], [6.172, 2.985, 10.145], [10.441, 2.784, 5.813], [6.279, 2.517, 5.95], [1.749, 6.162, 6.298], [7.219, 9.412, 6.828], [8.988, 1.961, 7.899], [3.274, 0.021, 12.272], [7.702, 1.787, 11.978], [2.459, 2.173, 5.248], [8.832, 9.543, 6.929], [8.023, 4.616, 13.771], [3.966, 9.423, 9.923], [10.055, 7.308, 10.981], [10.311, 2.785, 12.351], [9.32, 8.074, 6.533], [2.61, 7.685, 8.618], [4.846, 8.746, 6.289], [6.202, 2.205, 7.548], [6.778, 5.261, 6.75], [7.481, 4.366, 15.306], [9.443, 6.507, 6.904], [9.719, 1.221, 10.446], [5.658, 9.604, 13.622], [1.699, 2.822, 7.74], [9.465, 6.393, 8.536], [7.808, 2.2, 5.498], [0.856, 8.253, 11.191], [5.144, 7.54, 11.293], [3.26, 8.761, 6.066], [0.124, 4.758, 10.534], [5.09, 1.649, 5.233], [9.194, 1.832, 6.274], [3.061, 1.447, 9.832], [3.832, 0.312, 10.732], [9.324, 9.931, 8.427], [8.19, 5.578, 11.125], [3.969, 6.852, 8.932], [2.619, 8.9, 7.543], [6.53, 4.688, 8.25], [9.483, 0.562, 13.367], [4.351, 0.132, 13.683], [3.077, 2.262, 8.376], [6.088, 8.315, 7.195], [6.265, 6.781, 6.705], [9.552, 5.968, 10.205], [2.304, 3.811, 12.085], [3.602, 1.123, 5.718], [5.32, 0.803, 11.167], [8.343, 5.433, 6.405], [1.749, 6.509, 7.906], [3.551, 4.267, 16.823], [0.41, 9.71, 11.607], [5.746, 3.326, 8.627], [8.911, 0.848, 9.097], [4.81, 7.995, 9.841], [5.972, 8.356, 8.828], [3.092, 10.142, 5.216], [4.138, 3.494, 8.476], [4.074, 6.182, 19.446], [0.215, 8.02, 21.761], [0.264, 9.772, 23.716], [0.966, 2.518, 15.557], [1.63, 9.77, 22.241], [3.818, 8.004, 17.602], [3.355, 5.936, 13.99], [6.878, 2.763, 22.259], [0.198, 8.249, 19.628], [5.467, 1.018, 21.771], [7.999, 2.868, 18.461], [3.716, 1.57, 16.695], [9.47, 4.514, 23.351], [8.229, 3.144, 16.149], [8.322, 9.768, 23.781], [0.176, 4.336, 19.687], [6.363, 4.339, 18.015], [7.99, 4.513, 21.973], [6.716, 2.786, 20.152], [6.878, 6.264, 22.259], [3.065, 9.768, 23.775], [8.324, 6.267, 23.781], [1.629, 2.769, 22.238], [6.517, 9.885, 20.015], [4.952, 8.162, 19.256], [0.741, 10.043, 15.798], [6.73, 6.107, 20.011], [6.882, 9.765, 22.255], [1.386, 9.783, 20.177], [4.114, 10.088, 19.071], [5.508, 2.763, 23.732], [5.463, 4.513, 21.773], [1.628, 6.27, 22.241], [2.744, 8.02, 21.957], [9.409, 9.808, 19.629], [7.993, 8.015, 21.968], [9.468, 8.016, 23.351], [5.26, 4.602, 19.738], [10.258, 8.124, 14.202], [5.464, 8.009, 21.772], [8.323, 2.763, 23.785], [9.471, 1.017, 23.35], [5.509, 6.262, 23.732], [1.419, 6.495, 13.966], [0.213, 4.519, 21.76], [5.286, 1.095, 19.653], [6.502, 7.972, 18.047], [1.178, 4.372, 17.982], [0.266, 2.769, 23.717], [10.343, 8.313, 16.277], [8.548, 9.493, 15.907], [4.212, 4.517, 23.353], [5.508, 9.766, 23.722], [2.054, 2.772, 17.107], [1.036, 6.302, 19.933], [2.747, 1.018, 21.955], [8.933, 4.774, 18.66], [4.212, 8.016, 23.353], [1.418, 1.092, 18.045], [1.132, 6.7, 15.935], [0.163, 1.007, 19.607], [2.743, 4.522, 21.957], [0.264, 6.267, 23.718], [5.081, 2.999, 16.893], [0.218, 1.023, 21.759], [4.213, 1.016, 23.352], [4.336, 2.874, 19.072], [1.395, 2.753, 20.176], [7.995, 1.016, 21.965], [7.656, 6.249, 18.081], [3.066, 2.769, 23.768], [3.066, 6.27, 23.772], [2.81, 9.968, 17.115], [9.132, 1.214, 17.851], [4.17, 3.869, 13.318], [3.291, 9.884, 14.718], [1.285, 9.939, 13.55], [2.465, 6.248, 17.769], [7.641, 5.774, 16.13], [6.406, 1.434, 17.924], [9.716, 1.37, 15.72], [9.419, 2.654, 19.872], [1.197, 8.396, 17.884], [7.817, 9.813, 18.167], [5.803, 5.192, 12.581], [9.208, 7.647, 18.035], [7.325, 7.144, 13.218], [8.203, 9.075, 13.803], [0.338, 5.168, 13.136], [5.892, 3.869, 15.222], [5.026, 7.332, 13.301], [1.827, 7.846, 12.51]]}, "structure_after_r2SCAN": {"cell_angstrom": [10.5, 10.5, 29.0], "elements": "O Si Si O O Si Si O O Si O O O O O O Si Si O O O O O Si O O O O O Si O O Si Si Si O O O O O Si O Si O O Si O Si O O O O O O Si Si Si O Si O Si O O O O O Si Si Si O O O O O O O Hf O O Hf Hf O Hf O Hf O O Hf O O O Hf O O Hf O Hf O O Hf O O O O Hf O O O Hf Hf O O O Hf O Hf O Hf O O O Hf O Hf O Hf O O O Hf O O Hf O O Hf O Hf O O O Hf O O Ho O Gd O Ho Ho O O Gd O O Ho O O O Ho O O Ho O", "tags": "01110110100100100000110011110000010110001101001101000110001101001101100012212112121121211212222111121122221221122221211121122112121112212211212211111111111111111111", "positions_angstrom": [[3.617, 1.126, 7.349], [9.322, 1.666, 11.936], [6.641, 1.537, 10.715], [7.383, 0.659, 9.595], [2.63, 7.328, 5.522], [7.372, 5.79, 12.391], [0.675, 4.196, 11.866], [6.095, 4.151, 5.759], [4.577, 1.848, 13.699], [1.507, 3.139, 6.145], [9.418, 0.23, 5.976], [1.749, 8.083, 9.878], [2.141, 4.634, 5.906], [0.182, 6.115, 5.968], [6.166, 2.972, 10.143], [10.441, 2.784, 5.813], [6.279, 2.517, 5.95], [1.749, 6.162, 6.298], [7.219, 9.412, 6.828], [8.988, 1.961, 7.899], [3.233, 0.101, 12.201], [7.667, 1.768, 11.957], [2.459, 2.173, 5.248], [8.832, 9.543, 6.929], [8.028, 4.814, 13.548], [3.917, 9.45, 9.831], [10.01, 7.385, 10.942], [10.204, 2.945, 12.303], [9.32, 8.074, 6.533], [2.61, 7.685, 8.618], [4.846, 8.746, 6.289], [6.202, 2.205, 7.548], [6.778, 5.261, 6.75], [7.384, 4.656, 15.044], [9.443, 6.507, 6.904], [9.704, 1.366, 10.382], [5.568, 9.699, 13.569], [1.699, 2.822, 7.74], [9.465, 6.393, 8.536], [7.808, 2.2, 5.498], [0.791, 8.355, 11.102], [5.073, 7.69, 11.299], [3.26, 8.761, 6.066], [0.097, 4.83, 10.45], [5.09, 1.649, 5.233], [9.194, 1.832, 6.274], [3.024, 1.474, 9.823], [3.801, 0.318, 10.669], [9.324, 9.931, 8.427], [8.134, 5.678, 10.948], [3.969, 6.852, 8.932], [2.619, 8.9, 7.543], [6.53, 4.688, 8.25], [9.54, 0.682, 13.248], [4.298, 0.264, 13.597], [3.077, 2.262, 8.376], [6.088, 8.315, 7.195], [6.265, 6.781, 6.705], [9.541, 6.041, 10.151], [2.242, 3.847, 11.909], [3.602, 1.123, 5.718], [5.306, 0.762, 11.091], [8.343, 5.433, 6.405], [1.749, 6.509, 7.906], [3.428, 4.634, 16.57], [0.38, 9.848, 11.399], [5.746, 3.326, 8.627], [8.909, 0.853, 9.08], [4.784, 8.034, 9.821], [5.972, 8.356, 8.828], [3.092, 10.142, 5.216], [4.138, 3.494, 8.476], [3.886, 6.586, 19.13], [-0.04, 8.429, 21.324], [0.009, 10.18, 23.278], [0.936, 3.013, 15.298], [1.375, 10.178, 21.804], [3.642, 8.388, 17.296], [3.343, 6.071, 13.776], [6.624, 3.171, 21.822], [-0.042, 8.628, 19.249], [5.212, 1.426, 21.334], [7.784, 3.255, 18.093], [3.504, 1.912, 16.481], [9.215, 4.922, 22.914], [8.151, 3.509, 15.933], [8.067, 10.176, 23.344], [-0.064, 4.739, 19.278], [6.154, 4.704, 17.632], [7.735, 4.921, 21.535], [6.477, 3.189, 19.751], [6.624, 6.672, 21.822], [2.81, 10.176, 23.338], [8.069, 6.676, 23.344], [1.374, 3.177, 21.801], [6.289, 10.264, 19.616], [4.782, 8.543, 18.912], [0.623, 10.298, 15.513], [6.498, 6.508, 19.611], [6.627, 10.173, 21.818], [1.118, 10.204, 19.756], [3.883, 10.448, 18.771], [5.254, 3.172, 23.294], [5.208, 4.921, 21.336], [1.373, 6.678, 21.804], [2.49, 8.429, 21.52], [9.151, 10.162, 19.231], [7.738, 8.423, 21.53], [9.214, 8.424, 22.914], [5.032, 4.975, 19.321], [10.08, 8.367, 13.971], [5.209, 8.417, 21.335], [8.068, 3.171, 23.347], [9.216, 1.425, 22.913], [5.254, 6.67, 23.294], [1.443, 6.624, 13.813], [-0.042, 4.927, 21.322], [5.052, 1.464, 19.256], [6.306, 8.347, 17.658], [0.966, 4.827, 17.612], [0.011, 3.178, 23.279], [10.186, 8.588, 15.984], [8.409, 9.73, 15.655], [3.957, 4.926, 22.916], [5.253, 10.174, 23.285], [1.919, 3.191, 16.918], [0.833, 6.692, 19.569], [2.492, 1.426, 21.518], [8.7, 5.167, 18.293], [3.957, 8.425, 22.916], [1.028, 1.476, 17.574], [1.064, 7.037, 15.688], [-0.139, 1.379, 19.197], [2.488, 4.93, 21.52], [0.01, 6.676, 23.28], [4.902, 3.312, 16.548], [-0.037, 1.431, 21.322], [3.958, 1.424, 22.914], [4.099, 3.238, 18.752], [1.162, 3.144, 19.716], [7.74, 1.424, 21.527], [7.432, 6.624, 17.714], [2.811, 3.177, 23.33], [2.811, 6.679, 23.335], [2.589, 10.318, 16.848], [8.864, 1.558, 17.553], [4.137, 3.985, 13.035], [3.18, 10.14, 14.635], [1.215, 10.085, 13.364], [2.274, 6.664, 17.541], [7.425, 6.126, 15.773], [6.182, 1.818, 17.547], [9.776, 1.7, 15.5], [9.196, 3.065, 19.492], [1.024, 8.722, 17.579], [7.592, 10.184, 17.765], [5.79, 5.363, 12.406], [9.026, 7.946, 17.723], [7.314, 7.337, 12.992], [8.121, 9.299, 13.577], [0.348, 5.305, 13.01], [5.814, 4.118, 14.916], [5.061, 7.439, 13.282], [1.744, 8.031, 12.452]]}, "notes_on_the_results": {"known_limit": "Where our DFT code holds a lanthanide's 4f shell in the core, it uses pslibrary's PAW files with an added f projector. That projector was set by agreement with VASP, so a repeat in VASP isn't wholly independent. "}, "run_times": ["melt and quench of 2 cells with the learned potential PET-MAD, 64 runs (164 atoms): 2,476 to 5,236 s each on 4 vCPUs (AMD EPYC, Intel Xeon).", "r²SCAN relaxation in VASP, 128 runs (164 atoms): 1,748 to 6,874 s each on 16 vCPUs (AMD EPYC, Intel Xeon).", "HSE06 single point in VASP, 4 runs (164 atoms): 1,313 to 2,103 s each on 16 vCPUs (AMD EPYC, Intel Xeon)."]}